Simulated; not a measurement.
{"series": "Loss of NHMe from M(NHMe)(OMe)3 as a radical, in the gas", "what_changes": "the central atom, M", "about": "These values are gathered from the members' own records, and the series may have further members that aren't given here. A pair of members is compared in the methods that have both. The methods disagree on it if two put it in opposite orders, each by more than any stated margin, and it's otherwise too close to tell if one is within that margin. Signs are counted likewise. A percentage is null where the mean size is within the margin. Agreement between methods doesn't show that they're right.", "quantities": [{"quantity": "the reaction's enthalpy at 298 K, in kJ/mol", "methods_and_checks": [{"for": ["Ti(NHMe)(OMe)3", "Zr(NHMe)(OMe)3", "Hf(NHMe)(OMe)3"], "about": "Single points, in Gaussian bases, on PBE0-D3(BJ) structures, with shared vibrational and spin–orbit terms. CCSD(T) is in a triple-zeta basis, with MP2's correction to quadruple zeta. A member may never have been made. The check that follows covers only the members that are marked as within it. On 30 measured transition metals' bond enthalpies (nearly all to F, Cl or methyl, and none of them to Zr or Hf), ωB97M-V is off by a mean of 18 kJ/mol (4.8%), and passes the marks that were set beforehand."}, {"for": ["Si(NHMe)(OMe)3"], "about": "Single points, in Gaussian bases, on PBE0-D3(BJ) structures, with shared vibrational and spin–orbit terms. CCSD(T) is in a triple-zeta basis, with MP2's correction to quadruple zeta. A member may never have been made. The check that follows covers only the members that are marked as within it. On 36 measured main-group bond enthalpies (nearly all to H, halogens or alkyls, and none of them to Ga or In), ωB97M-V is off by a mean of 10 kJ/mol (3.1%), and passes the marks that were set beforehand."}], "members": [{"member": "Ti(NHMe)(OMe)3", "ωB97M-V": 296.4, "PBE0-D3(BJ)": 299.1, "r²SCAN-D4": 313.9, "ωB97M(2)": 313.8, "CCSD(T)": 317.8}, {"member": "Zr(NHMe)(OMe)3", "ωB97M-V": 374.0, "PBE0-D3(BJ)": 360.7, "r²SCAN-D4": 351.2, "ωB97M(2)": 374.5, "CCSD(T)": 375.3}, {"member": "Hf(NHMe)(OMe)3", "ωB97M-V": 396.4, "PBE0-D3(BJ)": 379.5, "r²SCAN-D4": 370.6, "ωB97M(2)": 396.9, "CCSD(T)": 397.9}, {"member": "Si(NHMe)(OMe)3", "ωB97M-V": 460.0, "PBE0-D3(BJ)": 431.6, "r²SCAN-D4": 417.3, "ωB97M(2)": 457.8, "CCSD(T)": 455.7}], "agreement": {"margin": 4.0, "all methods": {"on_each_member's_sign": {"agree": 4, "disagree": 0}, "on_each_pair's_order": {"agree": 6, "disagree": 0}}, "PBE0-D3(BJ) against ωB97M-V": {"on_each_member's_sign": {"agree": 4, "disagree": 0}, "on_each_pair's_order": {"agree": 6, "disagree": 0}, "mean_difference": -14.0, "mean_absolute_difference_as_percent_of_the_mean_size": 4.0, "mean_absolute_difference_in_changes_between_members_as_percent_of_their_mean_size": 18.9}, "r²SCAN-D4 against ωB97M-V": {"on_each_member's_sign": {"agree": 4, "disagree": 0}, "on_each_pair's_order": {"agree": 6, "disagree": 0}, "mean_difference": -18.4, "mean_absolute_difference_as_percent_of_the_mean_size": 7.1, "mean_absolute_difference_in_changes_between_members_as_percent_of_their_mean_size": 35.8}, "ωB97M(2) against ωB97M-V": {"on_each_member's_sign": {"agree": 4, "disagree": 0}, "on_each_pair's_order": {"agree": 6, "disagree": 0}, "mean_difference": 4.05, "mean_absolute_difference_as_percent_of_the_mean_size": 1.3, "mean_absolute_difference_in_changes_between_members_as_percent_of_their_mean_size": 11.5}, "CCSD(T) against ωB97M-V": {"on_each_member's_sign": {"agree": 4, "disagree": 0}, "on_each_pair's_order": {"agree": 6, "disagree": 0}, "mean_difference": 4.98, "mean_absolute_difference_as_percent_of_the_mean_size": 1.9, "mean_absolute_difference_in_changes_between_members_as_percent_of_their_mean_size": 15.1}}}, {"quantity": "the length of the bond that breaks, in Å", "methods_and_checks": ["Relaxed in PBE0-D3(BJ), in the DFT code. On 33 measured gas-phase bond lengths, PBE0-D3(BJ) is off by a mean of 0.009 Å (0.5%), and passes the marks that were set beforehand."], "members": [{"member": "Ti(NHMe)(OMe)3", "PBE0-D3(BJ)": 1.885}, {"member": "Zr(NHMe)(OMe)3", "PBE0-D3(BJ)": 2.045}, {"member": "Hf(NHMe)(OMe)3", "PBE0-D3(BJ)": 2.032}, {"member": "Si(NHMe)(OMe)3", "PBE0-D3(BJ)": 1.693}]}]}